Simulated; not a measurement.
{"formula": "CuAl", "space_group": "Cm", "property": "Bader charges", "method": {"name": "r²SCAN, with Bader's analysis of the density", "program": "our DFT code", "known_error": "In our tests on over 100 crystals, our DFT code's and VASP's mean charges of an element differed by 0.01 e in the median, and by about 0.3 e at most, in perchlorates, where our DFT code's match a calculation with all the electrons."}, "notes": ["Sites are numbered by element in the order of the structure's list, and are given only where an element's atoms differ by 0.05 e or more.", "A Bader charge is not an oxidation state: in a salt it's usually smaller, and in an alloy it also counts how the atoms share the space.", "Our own script averages the atoms' charges, and gives any maximum of the density on a bond between two like atoms of a non-metal or metalloid to those atoms.", "Electrons between the atoms, as in an electride, count as an atom's unless the density has a maximum there."], "caution": "The crystal's structure or ground state is in some doubt; see the notes after the results.", "structure": {"cell": {"a": 9.355, "b": 2.772, "c": 6.288, "beta": 105.08}, "sites": [["Cu", "2a", 0, 0, 0], ["Cu", "2a", 0.0716, 0, 0.6037], ["Cu", "2a", 0.3852, 0, 0.271], ["Al", "2a", 0.3609, 0, 0.6701], ["Al", "2a", 0.6626, 0, 0.3267], ["Al", "2a", 0.7174, 0, 0.9316]], "relaxed_in": "r²SCAN", "starting_structure": "a calculated one from the Alexandria database"}, "values": {"mean_charges_e": {"Cu": -1.17, "Al": 1.17}, "charges_of_unlike_sites_e": {"Cu1": -1.24, "Cu2": -1.44, "Cu3": -0.81, "Al1": 1.12, "Al2": 1.16, "Al3": 1.21}, "mean_basin_volumes_Å3": {"Cu": 16.8, "Al": 9.4}}, "ground_state": {"method": "r²SCAN", "program": "our DFT code", "energy_above_hull_meV_per_atom": 67, "magnetic_order": "none"}, "notes_on_the_results": {"notes": ["The remaining notes are on the crystal's structure and ground state.", "The crystal lies 67 meV per atom above another structure of this formula, a measured one (COD 9017528) in space group C2/m."]}, "run_times": {"this_property": ["Our DFT code, r²SCAN single point with Bader charges (6 atoms, 1,152 k-points): 49 s on 4 vCPUs (AMD EPYC)."]}}